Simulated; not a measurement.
{"formula": "NiAl2GeO6", "space_group": "R3", "property": "magnetic ordering temperature, exchange couplings and magnons", "method": {"name": "r²SCAN+U (U = 2.4 eV on Ni) fit to collinear orders' energies, with a classical Monte Carlo", "program": "The DFT code and UppASD 6.0.2", "known_error": "On oxides and fluorides with a U it was mostly too low, and came within a quarter of the measured ordering temperature for 7 of 9 in our first test but only 1 of 11 in a second, where it gave 0.1 to 2 times the measured one, and it was far too high for a ferromagnetic iodide."}, "notes": ["These values belong to the calculated collinear order, which may well not be the real one, and another order would have others.", "The couplings are from the energies of collinear orders, with the relaxed crystal held. 20 runs were made, in cells of up to 40 atoms. The k-meshes have 24 to 60 points.", "The magnons are from linear spin-wave theory without anisotropy.", "The Curie–Weiss temperature is much rougher than an ordering temperature, and can have the wrong sign where couplings compete.", "A coupling's neighbours are the number of such pairs that an atom of its first site has, on average.", "With the same couplings, quantum spins S would have mean-field and Curie–Weiss temperatures (S + 1)/S times as large as these classical ones.", "With a U the couplings and magnons may still be too strong. Classical spins order too low, which can hide that in the temperature.", "The remaining notes are on the crystal's structure and ground state.", "In our tests on oxides of divalent Mn or Ni, the gap in r²SCAN with a U was mostly too narrow, by up to 1.8 eV.", "r²SCAN+U can choose the wrong magnetic order, or give one to a crystal that really has none."], "caution": "The crystal's structure or ground state is in some doubt; see the notes after the results.", "structure": {"cell": {"a": 4.86, "c": 13.235}, "sites": [["Ni", "3a", 0, 0, 0], ["Al", "3a", 0, 0, 0.2059], ["Al", "3a", 0, 0, 0.7067], ["Ge", "3a", 0, 0, 0.5058], ["O", "9b", 0.0178, 0.3467, 0.7765], ["O", "9b", 0.0537, 0.6948, 0.2709]], "relaxed_in": "r²SCAN+U (U = 2.4 eV on Ni)", "starting_structure": "a calculated one from the Alexandria database"}, "values": {"neel_temperature_K": 3.0, "mean_field_temperature_K": 4.1, "curie_weiss_temperature_K": 1.3, "model_keeps_the_order": true, "magnon_bandwidth_meV": 1.6, "fastest_magnon_speed_km_per_s": 0.24, "mean_spins_with_what_they_induce_μB": {"Ni": 2.0}, "chief_couplings": [{"pair": "Ni–Ni", "distance_Å": 4.86, "neighbours": 6, "spins": "parallel", "J_meV": 0.14}, {"pair": "Ni–Ni", "distance_Å": 5.23, "neighbours": 6, "spins": "opposed", "J_meV": -0.06}, {"pair": "Ni–Ni", "distance_Å": 7.14, "neighbours": 6, "spins": "opposed", "J_meV": 0.0}, {"pair": "Ni–Ni", "distance_Å": 8.42, "neighbours": 6, "spins": "parallel", "J_meV": -0.02}, {"pair": "Ni–Ni", "distance_Å": 8.64, "neighbours": 6, "spins": "opposed", "J_meV": 0.0}]}, "ground_state": {"method": "r²SCAN+U", "program": "dft", "energy_above_hull_meV_per_atom": 38, "magnetic_order": "antiferromagnetic", "kind_of_order_is_decided_in_this_method": false}, "notes_on_the_results": {"notes": ["They are fitted to E = −Σ J e·e over pairs of unit vectors, so a positive J favours parallel spins. There are 7 couplings, out to 9.3 Å, which take in those of longer bonds. Of the couplings, 2 are too small to tell from none, and taken as none. The fit misses the energies by 0.00 meV per spin, where those energies span 0.75 meV per spin.", "All of one atom's couplings add up to: Ni +1.06 meV. In such a sum each counts as positive where it favours this order. In the model, parallel spins lie 0.36 meV per spin above this order, with the structure held.", "In the model this order is stable against every small turn, so no spiral, canting or other order lies lower.", "The remaining notes are on the crystal's structure and ground state.", "The magnetic order is undecided, since the lowest states are too close to rank with confidence.", "The gap depends on the order: in r²SCAN+U and on the same k-points, another state, with a net moment of 2.0 μB per formula unit, has a gap that is 0.21 eV narrower."]}, "run_times": {"this_property": ["r²SCAN+U single point, 2 runs (20 atoms, 50 k-points, spin-polarised): 14 to 19 s each on 4 vCPUs (AMD EPYC).", "r²SCAN+U single point, 18 runs (spin-polarised): from 11 s (20 atoms, 60 k-points) to 46 s (40 atoms, 30 k-points) on 16 vCPUs (AMD EPYC), summing to 6.8 min.", "UppASD, classical Heisenberg Monte Carlo temperature scan with the model's ground state and spin waves (2 spins and 30 couplings per cell, supercells of some thousands of spins): 14 s on 16 vCPUs (Intel Xeon).", "Together these used 1.9 vCPU-hours."]}}